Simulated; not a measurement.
{"formula": "YSi2", "space_group": "I4_1/amd", "property": "dilute substitutional solute", "of": {"solute": "As"}, "method": {"name": "r²SCAN supercell, relaxed in a fixed cell and corrected for its strain", "program": "dft", "known_error": "In pure non-magnetic metals, plain r²SCAN missed 22 measured heats of solution by 0.13 eV on average and up to 0.5, 32 changes of volume by 0.6 Å³ and up to 3.8, with transition metals' the worst, and 18 bindings with a vacancy by 0.07 eV and up to 0.2, and all three heats at saturation were 0.3 to 0.7 eV too high; no compound was checked."}, "notes": ["One atom of As took the place of one of Si or Y in a supercell of 54 atoms that repeats every 11.1 Å, and the atoms were relaxed in the fixed cell. Each of two unlike sites was calculated.", "No site between the atoms was calculated. Each relaxation kept its starting symmetry, so a lower form with less would have been missed. Zero-point motion and the entropy of vibrations are left out.", "Only the kinds of vacancy beside the solute were calculated, and the host's commonest may be another."], "caution": "The crystal's structure or ground state is in some doubt; see the notes after the results.", "structure": {"origin_choice": 2, "cell": {"a": 4.01, "c": 14.324}, "sites": [["Y", "4a", 0, 0.75, 0.125], ["Si", "8e", 0, 0.25, 0.2922]], "relaxed_in": "r²SCAN", "starting_structure": "a calculated one from the Materials Project"}, "values": {"replaces": "Si", "heat_of_solution_from_its_element_eV": 0.07, "chemical_potential_of_the_replaced_atom_for_that_heat_from_its_element_eV": 0.0, "heat_of_solution_at_saturation_eV": 1.77, "change_of_volume_Å3_per_solute_atom": 6.3, "strongest_binding_with_a_neighbouring_vacancy_eV": 0.67, "that_vacancy_is_of": "Si"}, "ground_state": {"method": "r²SCAN", "program": "dft", "energy_above_hull_meV_per_atom": 78, "magnetic_order": "none"}, "notes_on_the_results": {"notes": ["Its heat of solution on Si is 0.07 eV, counted from black As (space group Cmce, not its usual form). That is for the growth of the host that favours the solute most, with a chemical potential, counted from the element at 0 K, of 0.00 eV for Si, in equilibrium with solid Y₃Si₅ from our own calculations. It would be 2.78 eV on Y, in the growth that favours each. At saturation the heat on Si is 1.77 eV, with chemical potentials, counted from the elements at 0 K, of −1.70 eV for As and 0.00 eV for Si, in equilibrium with elemental Si and solid YAs from the Materials Project. The higher that is, the less dissolves. The host lies 78 meV per atom above its competing phases, which set the chemical potentials. Its own atoms' are on average that much higher, and one element's may be several times that, which would shift the heats.", "Relaxing moves the nearest atoms: 3 Si by 0.13 Å outwards on average. By the cell's stress and the host's bulk modulus, each atom of As would swell the crystal by 6.3 Å³, or 33% of a mean atom's volume. No moment was put on the solute.", "Its binding energy with a vacancy of Si at 2.34 Å is 0.67 eV, so they attract. There the As, which is on Si, moves 1.17 Å towards the empty site, which is 50% of the way. With other neighbours it is 0.52 eV for Si at 2.37 Å. Each is counted from the solute and the vacancy in cells of their own, with every cell corrected for its strain.", "The remaining notes are on the crystal's structure and ground state.", "Learned potentials relaxed some other structures of this formula and put them higher, and DFT didn't calculate them, so one may still be lower."]}, "run_times": {"this_property": ["Choice of a supercell: 2 s on 16 vCPUs (Intel Xeon).", "r²SCAN single point, 3 runs (6 atoms, 1,152 k-points): 6 to 14 s each on 4 vCPUs, summing to 32 s.", "r²SCAN single point, 5 runs (128 k-points): from 49 s to 1.7 min (both of those: 53 atoms) on 16 vCPUs (AMD EPYC), summing to 6.0 min.", "r²SCAN relaxation in a fixed cell, 10 runs (16 k-points): from 18 s (54 atoms, 4 steps) to 57 s (53 atoms, 9 steps) on 16 vCPUs (AMD EPYC), summing to 4.9 min.", "Together these used 2.9 vCPU-hours.", "Its runs, timed or not, include those on the perfect crystal, but not any shared ones behind its elements' energies and its competing phases."]}}